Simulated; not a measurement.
{"formula": "CoAs", "space_group": "Pnma", "property": "orbital make-up of the electronic states", "method": {"name": "r²SCAN, with Löwdin's projections of the states", "program": "our DFT code", "known_error": "In our tests on 61 crystals, our DFT code and VASP agreed within 0.05 eV on a centre and 1 point on a share nine times in ten, but another choice of orbitals often changes a share by 10 to 60% of itself, and typically moves a centre by 0.1 eV, or by 0.3 for an early metal's d and 0.7 for a metal's p."}, "notes": ["Our DFT code projects the states on free atoms' orbitals, made orthogonal by Löwdin's method, and our own script averages over energy, so counts and shares are approximate.", "A shell's centre is the mean energy of the middle 80% of its filled states, over all its element's atoms, and its marks are the means around their 10% and 90% points. Its count includes its share of the bonds, so a formally empty shell has one too.", "Energies are from the Fermi level, and states are counted down to −12 eV, or −17 for As 4s and As 4p. A shell may have gaps between its marks, so its centre is a mean and needn't be a level. Weight in a distant band can pull a mark far out, and the centre too.", "Densities of states are of both spins, and are converged to about 5%, except beside narrow peaks and in dips. Those at the Fermi level are averaged over about 0.1 eV, so beside a steep edge they take in its tail.", "The rest of the states lies in shells that aren't named, such as most elements' outer s, or in no orbital, as between the atoms. Most metals' empty p shells aren't projected on, so their neighbours' counts and shares take in part of that weight.", "The remaining notes are on the crystal's structure and ground state.", "r²SCAN puts the magnetic metals Cr, Fe and Co too low in energy beside many of their compounds, so one that has been made can seem unstable, most of all where that element is among its competing phases.", "r²SCAN can give a metal moments that are too large, or that the real one lacks, and can choose the wrong order."], "values": {"filled_shells": {"Co 3d": {"electrons_per_atom": 8.0, "centre_eV": -2.17, "lower_mark_eV": -4.4, "upper_mark_eV": -0.8}, "As 4s": {"electrons_per_atom": 1.7, "centre_eV": -12.16, "lower_mark_eV": -14.1, "upper_mark_eV": -7.6}, "As 4p": {"electrons_per_atom": 3.6, "centre_eV": -4.8, "lower_mark_eV": -7.8, "upper_mark_eV": -2.3}}, "states_at_the_fermi_level_per_eV_per_atom": 0.35, "mean_states_per_eV_per_atom_in_ranges_from_the_fermi_level": {"−1.5 to 0 eV": 0.99, "−0.3 to 0 eV": 0.38, "0 to 0.3 eV": 0.34, "0 to 1.5 eV": 0.56}, "shares_at_the_fermi_level_percent": {"Co 3d": 67, "As 4p": 25, "As 4s": 5, "the rest": 3}, "states_at_the_fermi_level_per_eV_per_atom_of_its_element": {"Co 3d": 0.47, "As 4s": 0.038, "As 4p": 0.17}}, "structure": {"cell": {"a": 5.218, "b": 3.455, "c": 5.861}, "sites": [["Co", "4c", -0.0014, 0.25, 0.2055], ["As", "4c", 0.2034, 0.25, 0.5856]], "relaxed_in": "r²SCAN", "starting_structure": "a measured one from the Crystallography Open Database"}, "ground_state": {"method": "r²SCAN", "program": "our DFT code", "energy_above_hull_meV_per_atom": 17, "magnetic_order": "ferromagnetic"}, "notes_on_the_results": {"notes": ["Within 1.5 eV of the Fermi level the density of states, per eV and atom and averaged over about 0.1 eV, is highest (1.72) at −1.15 eV. It stays above half of that from −2.38 to −0.73 eV. Within 1.5 eV of the Fermi level it is lowest (0.33) at +0.20 eV."]}, "run_times": {"this_property": ["Our DFT code, r²SCAN single point with density of states (8 atoms, 420 k-points, 2,717-point k-mesh for the density of states, spin-polarised): 47 s on 16 vCPUs (AMD EPYC)."]}}